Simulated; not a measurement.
{"formula": "MoPd6Al", "space_group": "P4/mmm", "property": "altermagnetism and spin splitting", "method": {"name": "r²SCAN", "program": "dft", "known_error": "Its classing of a given order agreed with a second analysis for all 137 antiferromagnets in our tests, so it is as sure as the calculated order and structure."}, "notes": ["In the calculated order, spins are parallel out to 5.50 Å, and opposed in 1/3 of the Mo–Mo pairs at 7.78 Å and in half at 8.70 Å. The real crystal's pattern can be another.", "The remaining notes are on the crystal's structure and ground state.", "r²SCAN can give a metal moments that are too large, or that the real one lacks, and can choose the wrong order."], "structure": {"cell": {"a": 3.888, "c": 7.79}, "sites": [["Mo", "1a", 0, 0, 0], ["Pd", "1c", 0.5, 0.5, 0], ["Pd", "1d", 0.5, 0.5, 0.5], ["Pd", "4i", 0, 0.5, 0.2491], ["Al", "1b", 0, 0, 0.5]], "relaxed_in": "r²SCAN", "starting_structure": "a calculated one from the Alexandria database"}, "values": {"is_altermagnet": false, "largest_spin_moment_within_a_sphere_μB": 1.0}, "ground_state": {"method": "r²SCAN", "program": "dft", "energy_above_hull_meV_per_atom": 47, "magnetic_order": "antiferromagnetic"}, "notes_on_the_results": {"notes": ["It isn't an altermagnet, since a translation takes one spin's atoms to the other's, which makes the two spins' bands the same at every k-point. None of the orders that were searched is one."]}}